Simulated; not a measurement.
{"formula": "Cs3PCl6", "space_group": "P2_1/c", "property": "relaxed structure and formation energy", "method": {"name": "r²SCAN+rVV10", "program": "dft"}, "notes": ["The hull is built from a list of measured and predicted phases of these elements, in the same method. Most of those were relaxed by a learned potential and then loosely by DFT, which in a few left the potential's cell as it was.", "A label such as Cs1 counts that element's sites, in the structure's order.", "The formation energy is relative to bcc Cs, black P (measured enthalpies usually start from red P or else from white P, which lies higher) and Cl₂ molecules.", "Our list of phases has no other structure of this formula, so none was compared.", "The gap of a halide in r²SCAN+rVV10 is typically 25 to 35% too narrow, by our tests."], "structure": {"cell": {"a": 7.503, "b": 8.14, "c": 13.471, "beta": 123.97}, "sites": [["Cs", "2a", 0, 0, 0], ["Cs", "4e", 0.2773, 0.067, 0.7529], ["P", "2d", 0.5, 0, 0.5], ["Cl", "4e", 0.2188, 0.0197, 0.2888], ["Cl", "4e", 0.2586, 0.6537, 0.0315], ["Cl", "4e", 0.386, 0.2422, 0.0394]], "relaxed_in": "r²SCAN+rVV10", "before_relaxation": {"source": "a guess, made by putting other elements into a known structure and scaling its cell", "space_group": "P2_1/c", "cell": {"a": 7.919, "b": 8.229, "c": 13.742, "beta": 124.49}, "sites": [["Cs", "2a", 0, 0, 0], ["Cs", "4e", 0.27, 0.0601, 0.7516], ["P", "2d", 0.5, 0, 0.5], ["Cl", "4e", 0.1991, 0.03, 0.2898], ["Cl", "4e", 0.2876, 0.6704, 0.0437], ["Cl", "4e", 0.3911, 0.2463, 0.0535]]}}, "values": {"formation_energy_eV_per_atom": -1.675, "energy_above_hull_meV_per_atom": 88, "cohesive_energy_eV_per_atom": 3.05, "band_gap_eV": 3.3, "gap_is_direct": false, "least_direct_gap_eV": 3.33, "density_g_per_cm3": 3.13, "volume_Å3_per_atom": 34.11, "magnetic_order": "none", "dimensions_of_bonding": 3, "is_polar": false, "nearest_neighbours_Å": {"P–Cl": 2.42, "Cs–Cl": 3.27}, "neighbours": {"Cs1": "6 Cl (2 at 3.27, 2 at 3.29 and 2 at 3.31 Å) [CsCl₆ octahedron, angles 85 to 95°]", "Cs2": "9 Cl at 3.42 to 4.18 Å [1 more Cl at 4.84 Å]", "P": "6 Cl (2 at 2.42 and 4 at 2.43 Å)", "Cl1": "1 P at 2.42 Å and 4 Cs (3 at 3.27 to 3.51 and 1 at 4.18 Å)", "Cl2": "1 P at 2.43 Å and 4 Cs at 3.31 to 3.80 Å", "Cl3": "1 P at 2.43 Å and 4 Cs at 3.29 to 3.75 Å"}, "shortest_distances_of_other_pairs_Å": {"Cs–P": 4.48}, "lowest_mixture_of_other_formulas": [{"formula": "Cs3P2Cl9", "space_group": "P-3m1", "share_of_atoms": 0.7, "formation_energy_eV_per_atom": -1.515, "structure_is_by_analogy": true}, {"formula": "CsCl", "space_group": "Pm-3m", "share_of_atoms": 0.3, "formation_energy_eV_per_atom": -2.341, "structure_is_from": "the Materials Project"}], "energy_above_that_mixture_meV_per_atom": 88}, "notes_on_the_results": {"notes": ["DFT reaches this structure both by itself and after a learned potential has taken the relaxation's first steps. No distortion of lower symmetry was looked for, except any that an order of spins or orbitals brings, so the crystal may be unstable against one.", "No moments survive from a start with parallel spins.", "The band gap is indirect, from the zone-boundary point k = (0, 0.5, 0.5) to the zone-boundary point k = (0.5, 0, −1). The least direct gap lies at the zone-boundary point k = (0, 0.5, 0.5). Here k is in the reciprocal axes of the conventional cell."], "on_the_method": {"known_error": "On compounds with a large volume per atom in our tests, it missed measured formation enthalpies by 0.06 eV per atom and volumes by 1.7% on average. Its competing phases and elements may have used any of our builds. Put on one zero, their energies agreed within 0.13 meV per atom in nine of ten, but about one magnetic run in fifty ended in another state."}}, "run_times": {"relaxation_and_ground_state": ["The learned potential PET-MAD, first guess at the structure, which DFT may not use (20 atoms): 9 s on 4 vCPUs (Intel Xeon).", "r²SCAN+rVV10 single point, 3 runs (20 atoms): from 12 s (18 k-points, spin-polarised) to 18 s (60 k-points) on 16 vCPUs (Intel Xeon), summing to 44 s.", "r²SCAN+rVV10 relaxation, 2 runs (20 atoms, 6 steps): 12 s (8 k-points) and 17 s (18 k-points) on 16 vCPUs (Intel Xeon).", "r²SCAN+rVV10 single point with band energies, 2 runs (20 atoms, 18 k-points): 18 s (bands at 36 k-points) and 20 s (bands at 80 k-points) on 16 vCPUs (Intel Xeon).", "Together these used 30 vCPU-minutes."]}}